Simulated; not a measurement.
{"formula": "Li2InVF6", "space_group": "P1", "property": "effective masses", "method": {"name": "r²SCAN+U without spin–orbit coupling or phonons, as the bare bands' conductivity masses, averaged over each edge's carriers at 300 K", "program": "The DFT code and BoltzTraP2 26.3.1"}, "notes": ["A carrier's mass is the harmonic mean over directions.", "The distance to the next band is the least at one k-point, among the states within 0.1 eV of the edge.", "A density-of-states mass is that of one band with both spins which would hold as many carriers.", "Spin–orbit coupling on its heavy atoms can change the masses markedly.", "The moments are held in their order, which a real crystal may have lost at 300 K. Another order, even of nearly the same energy, can halve or double a heavy mass.", "Values are capped at 50 mₑ. A heavier mass is only rough, and the interpolation's noise can make it far too light.", "These masses can depend strongly on the U, and with the same U two codes differed by a quarter in one of our tests. Real carriers in such a crystal may hop as small polarons, which are left out.", "Coordinates of k are in the reciprocal axes of the conventional cell.", "The remaining notes are on the crystal's structure and ground state.", "In our tests on five chlorides and bromides, the gap in r²SCAN with a U was up to 1.5 eV too narrow. We have tested no fluoride, whose gap may be several eV too narrow.", "r²SCAN+U can choose the wrong magnetic order, or give one to a crystal that really has none."], "caution": "Some of these results are doubtful; see the notes after them.", "values": {"electron_mass_mₑ": 37, "electron_masses_by_direction_mₑ": {"at 15° from [01−1]": 21, "at 6° from [110]": 42, "at 26° from [1−10]": "over 50"}, "electron_density_of_states_mass_mₑ": 12, "effective_density_of_conduction_states_at_300_K_per_cm3": 9.9e+20, "conduction_bottom_at": "zone-boundary point k = (0.5, 0, 0)", "distance_to_the_next_conduction_band_of_its_spin_eV": 1.56, "distance_to_the_conduction_bottom_of_the_other_spin_eV": 1.24, "hole_mass_mₑ": 8.0, "hole_masses_by_direction_mₑ": {"at 6° from [1−10]": 5.2, "at 9° from [111]": 8.8, "at 13° from the normal to the ab plane": 15}, "hole_density_of_states_mass_mₑ": 6.6, "effective_density_of_valence_states_at_300_K_per_cm3": 4.3e+20, "valence_top_at": "near k = (0.41, 0.4, 0.76)", "distance_to_the_next_valence_band_of_its_spin_eV": 0.02, "distance_to_the_valence_top_of_the_other_spin_eV": 0.64}, "structure": {"cell": {"a": 5.314, "b": 5.733, "c": 5.793, "alpha": 63.49, "beta": 63.16, "gamma": 84.27}, "sites": [["Li", "1a", 0, 0, 0], ["Li", "1a", 0.2427, 0.4243, 0.1031], ["In", "1a", 0.2786, 0.7545, 0.4369], ["V", "1a", 0.5954, 0.1241, 0.5992], ["F", "1a", 0.3035, 0.2711, 0.8568], ["F", "1a", 0.3097, 0.8054, 0.8676], ["F", "1a", 0.3927, 0.2195, 0.366], ["F", "1a", 0.7642, -0.0019, 0.853], ["F", "1a", 0.8341, 0.9366, 0.3783], ["F", "1a", 0.8593, 0.4281, 0.3368]], "relaxed_in": "r²SCAN+U (U = 1 eV on V)", "starting_structure": "a calculated one from the Alexandria database"}, "ground_state": {"method": "r²SCAN+U", "program": "dft", "energy_above_hull_meV_per_atom": 72, "magnetic_order": "ferromagnetic", "kind_of_order_is_decided_in_this_method": false}, "notes_on_the_results": {"notes": ["Electrons, whose edge lies at the zone-boundary point k = (0.5, 0, 0): 20.7 mₑ at 15° from [01−1], 41.8 at 6° from [110] and 100 at 26° from [1−10], with a harmonic mean of 36.5. Their density-of-states mass, that of one band with both spins which would hold as many carriers as all their valleys do, is 11.6 mₑ. At the edge's own wavevector, the next band of its spin lies 1.93 eV higher. Among the states within 0.1 eV of the edge, that vertical distance falls to about 1.56 eV. The other spin's edge lies about 1.24 eV higher.", "The gap of these bands, 1.72 eV, is well under HSE06's, 3.26, but HSE06 can overstate the gaps of such compounds, so either may be the nearer.", "The remaining notes are on the crystal's structure and ground state.", "The magnetic order is undecided, since the lowest states are too close to rank with confidence.", "The gap depends on the order: in r²SCAN+U and on the same k-points, another state, with opposed spins and no net moment, has a gap that is 0.08 eV wider."], "on_the_method": {"known_error": "We have no test on magnets or on bands as narrow as its electrons' and holes', whose masses depend strongly on the functional and the U, and whose real carriers often hop as small polarons."}}, "run_times": {"this_property": ["r²SCAN+U single point with band energies, 5 runs (10 atoms, 294 k-points, spin-polarised): from 21 s (bands at 1 k-point) to 46 s (bands at 320 k-points) on 16 vCPUs, summing to 2.6 min.", "BoltzTraP2, band interpolation and Boltzmann transport (10 atoms, 3 bands, 459 irreducible k-points): 4 s on 4 vCPUs (Intel Xeon).", "Together these used 43 vCPU-minutes."]}}